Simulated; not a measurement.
{"material": "amorphous Nb₆₉Ta₁₈Ti₁₃ oxide", "family": "optical oxide films and glasses", "design": {"base": "Nb", "second": "Ti", "second_percent": 13, "third": "Ta", "third_percent": 18, "fourth": null, "fourth_percent": 0}, "nominal_atomic_percent": {"Nb": 20.09, "O": 70.89, "Ta": 5.24, "Ti": 3.78}, "method": "One cell of this glass, which learned potentials quenched from the melt and DFT then relaxed. One cell's values scatter about the glass's. Springs kept the hot anions from pairing. So fast a quench leaves more disorder than a real glass has, and the composition may really crystallise or unmix. VASP then calculated the cells in r²SCAN+rVV10 at one k-point, without spin. A cell counts as relaxed if no force is over 0.15 eV/Å. A learned potential proposes how the ions follow a strain or a field, and directions in which it slides are pinned. That can leave one cell's modulus a fifth too high. The moduli are Voigt's averages, an upper bound. Neighbours are counted within 1.32 times the cation's usual distance to its three nearest anions, and their means are over the cations. The mean bond length averages each kind of bond's median. The formation energy is from the elements' crystals and molecules, whose runs had their own cutoff and k-meshes, with no correction. The electrons' responses are plain r²SCAN's. The spectrum is of independent electrons on a finer mesh, with the empty bands raised by HSE06's shift. Tauc's line is fitted where α is 30,000 to 200,000 per cm, and no gap is given where it ends well below the cells' lowest transitions. The index is at 633 nm, from ε∞ in a finite field, with that spectrum's dispersion.", "check_against_measurements": {"summary": "Against measurements on dense films and bulk glasses of oxides and oxynitrides, this method's mean error, and its root-mean-square error in a change, were: density 1% low and 5% (45 cases); Young's modulus 18% low and 21% (29 cases); index 1% high and 3% (34 cases); dielectric constant κ 3% low and 37% (76 cases); Tauc gap 13% low and 23% (31 cases, and 1 with no value). Over amorphous materials of all sorts, they were 1% high and 2% for 50 bond lengths, and 1% high and 13% for 53 coordination numbers. No formation energy or thermal conductivity was compared.", "properties": {"density": {"bar": "met", "least_change_taken_as_resolved": "12%"}, "Young's modulus": {"bar": "missed, with an error in a change of 21% (23% among films), against a bar of 11% and 64% for predicting no change", "least_change_taken_as_resolved": "26%"}, "refractive index": {"bar": "missed, with an error in a change of 4.1% among films, against a bar of 3.5% and 19% for predicting no change", "least_change_taken_as_resolved": "7%"}, "dielectric constant κ": {"bar": "missed, with an error in a change of 37% (45% among films), against a bar of 15% and 90% for predicting no change", "least_change_taken_as_resolved": "57%"}, "Tauc gap": {"bar": "missed, with an error in a change of 23%, against a bar of 9% and 39% for predicting no change", "least_change_taken_as_resolved": "26%"}, "mean bond length": {"bar": "missed, with an error in a change of 2.7% among films, against a bar of 2% and 22% for predicting no change", "least_change_taken_as_resolved": "4%"}, "mean coordination number": {"bar": "missed, with an error in a change of 13% (15% among films), against a bar of 10% and 69% for predicting no change", "least_change_taken_as_resolved": "17%"}}}, "atoms_in_the_cell": {"Nb": 19, "O": 68, "Ta": 5, "Ti": 4}, "density_g_per_cm3": 5.176, "youngs_modulus_gpa": 89.322, "mean_coordination": 5.786, "mean_bond_length_angstrom": 1.968, "formation_energy_ev_per_atom": -2.948, "bulk_modulus_gpa": 65.84, "shear_modulus_gpa": 35.059, "failures": [], "structure_from_the_learned_potential": {"cubic_cell_side_angstrom": 10.877, "positions_angstrom": {"Nb": [[1.971, 0.804, 3.857], [4.152, 6.88, 8.451], [5.16, 2.265, 3.305], [1.628, 3.267, 2.249], [5.474, 4.808, 5.258], [5.811, 10.336, 0.848], [2.955, 10.168, 9.519], [1.78, 6.427, 2.259], [8.492, 7.217, 3.226], [1.111, 0.468, 6.959], [3.942, 9.924, 6.363], [0.865, 5.965, 7.87], [4.215, 4.844, 0.768], [9.771, 2.521, 0.65], [0.753, 8.724, 4.236], [7.962, 5.05, 0.217], [8.337, 1.166, 5.082], [6.152, 2.471, 10.55], [1.104, 2.699, 9.255]], "O": [[8.84, 6.266, 4.69], [9.222, 8.953, 3.643], [9.951, 0.617, 0.838], [1.233, 9.636, 10.458], [2.624, 6.264, 7.406], [2.525, 7.883, 3.482], [2.297, 9.919, 5.048], [1.889, 1.299, 2.073], [8.5, 5.951, 1.865], [0.566, 10.168, 3.054], [8.118, 6.577, 10.105], [9.228, 0.872, 3.484], [0.657, 4.598, 9.06], [4.583, 2.974, 5.294], [4.904, 9.174, 1.957], [6.074, 3.975, 3.651], [7.498, 10.33, 1.812], [3.831, 6.479, 1.953], [4.636, 4.656, 7.074], [2.982, 1.231, 6.557], [4.599, 6.314, 4.614], [4.416, 3.109, 10.714], [8.898, 4.395, 7.76], [10.467, 10.527, 7.77], [1.031, 2.691, 0.228], [9.664, 4.432, 0.048], [2.69, 3.332, 8.307], [7.809, 1.488, 7.443], [6.515, 0.672, 10.053], [8.579, 10.295, 5.815], [0.449, 0.714, 5.275], [6.633, 7.519, 3.266], [4.304, 8.238, 6.962], [6.033, 7.007, 8.493], [6.055, 4.926, 1.028], [9.203, 2.665, 5.719], [7.054, 5.228, 6.045], [0.17, 7.242, 3.226], [6.451, 8.945, 10.545], [4.038, 5.667, 9.961], [7.03, 3.883, 9.719], [2.192, 4.786, 1.02], [7.325, 9.671, 7.969], [1.773, 2.631, 4.127], [4.709, 9.147, 4.657], [0.342, 7.43, 8.833], [9.248, 8.869, 9.418], [3.413, 8.218, 9.484], [3.905, 0.916, 3.793], [8.558, 7.436, 7.359], [10.685, 5.728, 6.4], [5.549, 0.187, 6.32], [10.747, 8.617, 5.897], [5.365, 2.15, 8.371], [4.015, 10.724, 0.043], [9.958, 2.306, 9.496], [2.24, 9.805, 7.565], [1.904, 0.923, 9.077], [7.895, 2.727, 0.855], [3.819, 3.394, 2.36], [6.706, 1.481, 4.27], [10.567, 3.126, 2.255], [0.327, 2.25, 7.425], [0.862, 7.028, 0.674], [9.667, 8.696, 1.13], [4.502, 10.447, 8.374], [5.679, 1.454, 1.561], [1.464, 4.979, 3.326]], "Ta": [[10.823, 8.356, 10.517], [4.075, 2.794, 7.198], [4.675, 7.845, 3.399], [7.441, 8.152, 9.15], [9.335, 10.311, 2.19]], "Ti": [[6.327, 0.402, 7.935], [9.368, 9.278, 7.066], [8.764, 5.814, 6.547], [9.248, 2.667, 7.636]]}}, "structure_relaxed_by_dft": {"cubic_cell_side_angstrom": 10.821, "positions_angstrom": {"Nb": [[1.947, 0.802, 3.842], [4.131, 6.807, 8.353], [5.136, 2.267, 3.288], [1.61, 3.241, 2.214], [5.459, 4.812, 5.236], [5.813, 10.335, 0.842], [2.922, 10.06, 9.509], [1.792, 6.406, 2.285], [8.473, 7.24, 3.108], [1.085, 0.355, 6.886], [3.938, 9.907, 6.344], [0.822, 5.938, 7.784], [4.163, 4.792, 0.769], [9.755, 2.45, 0.615], [0.668, 8.697, 4.246], [7.969, 4.954, 0.217], [8.328, 1.206, 5.07], [6.056, 2.552, 10.458], [1.126, 2.642, 9.159]], "O": [[8.701, 6.372, 4.641], [9.316, 8.953, 3.716], [9.969, 0.54, 0.797], [1.19, 9.547, 10.437], [2.583, 6.22, 7.322], [2.514, 7.891, 3.466], [2.232, 9.904, 5.097], [1.904, 1.293, 2.044], [8.381, 5.816, 1.897], [0.6, 10.12, 2.987], [8.093, 6.55, 10.107], [9.172, 0.909, 3.429], [0.672, 4.546, 8.947], [4.532, 2.993, 5.231], [4.857, 9.199, 1.959], [6.001, 4.015, 3.601], [7.477, 10.271, 1.824], [3.865, 6.424, 1.968], [4.611, 4.637, 7.043], [2.935, 1.196, 6.504], [4.651, 6.376, 4.642], [4.268, 3.069, 10.596], [8.944, 4.434, 7.76], [10.355, 10.533, 7.79], [1.054, 2.674, 0.202], [9.678, 4.398, 0.038], [2.7, 3.295, 8.229], [7.787, 1.498, 7.382], [6.474, 0.701, 10.019], [8.518, 10.271, 5.79], [0.35, 0.65, 5.216], [6.624, 7.59, 3.15], [4.311, 8.203, 6.943], [6.019, 6.916, 8.41], [6.032, 4.576, 0.952], [9.18, 2.723, 5.683], [7.072, 5.066, 6.031], [0.169, 7.157, 3.269], [6.385, 8.9, 10.494], [4.053, 5.66, 9.931], [7.024, 3.858, 9.572], [2.157, 4.774, 0.999], [7.268, 9.62, 7.937], [1.701, 2.603, 4.124], [4.7, 9.166, 4.654], [0.306, 7.35, 8.845], [9.175, 8.85, 9.386], [3.41, 8.144, 9.433], [3.887, 0.912, 3.782], [8.507, 7.396, 7.338], [10.628, 5.73, 6.271], [5.495, 0.309, 6.304], [10.71, 8.596, 5.965], [5.355, 2.167, 8.36], [3.981, 10.669, 0.051], [9.918, 2.272, 9.428], [2.218, 9.684, 7.544], [1.896, 0.87, 9.012], [7.904, 2.691, 0.795], [3.768, 3.372, 2.349], [6.694, 1.539, 4.271], [10.508, 3.105, 2.238], [0.343, 2.203, 7.351], [0.847, 6.984, 0.722], [9.513, 8.516, 1.225], [4.472, 10.395, 8.331], [5.655, 1.487, 1.554], [1.517, 4.941, 3.34]], "Ta": [[10.705, 8.278, 10.501], [4.074, 2.745, 7.131], [4.652, 7.865, 3.374], [7.376, 8.067, 9.122], [9.334, 10.265, 2.208]], "Ti": [[6.303, 0.414, 7.932], [9.273, 9.266, 7.086], [8.727, 5.8, 6.48], [9.227, 2.688, 7.599]]}}, "run_times": ["melt and quench on the learned potential PET-MAD-S 1.6 (with VASP's single points, to correct its pressure), 6 runs (96 to 103 atoms): 8,356 to 9,609 s each on 4 vCPUs (AMD EPYC).", "r²SCAN+rVV10 relaxation in VASP, 6 runs (96 to 103 atoms): 626 to 1,619 s each on 16 vCPUs (AMD EPYC, Intel Xeon).", "r²SCAN response to a field in VASP, 4 runs (103 atoms): 1,712 to 4,495 s each on 16 vCPUs (AMD EPYC, Intel Xeon).", "r²SCAN response to a field in VASP (again, by damped steps, as the Born charges had missed their sum rule), 2 runs (103 atoms): 2,911 to 6,015 s each on 16 vCPUs (AMD EPYC, Intel Xeon).", "r²SCAN+rVV10 force constants in VASP, 4 runs (103 atoms): 638 to 1,384 s each on 16 vCPUs (AMD EPYC, Intel Xeon).", "r²SCAN+rVV10 elastic constants in VASP, 6 runs (96 to 103 atoms): 1,057 to 2,577 s each on 16 vCPUs (AMD EPYC, Intel Xeon).", "HSE06 levels in VASP, 4 runs (103 atoms): 324 to 402 s each on 16 vCPUs (AMD EPYC, Intel Xeon).", "r²SCAN optical spectrum in VASP, 4 runs (103 atoms): 794 to 1,436 s each on 16 vCPUs (AMD EPYC, Intel Xeon)."]}